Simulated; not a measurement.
{"formula": "Ag5BS4", "space_group": "Pmmn", "property": "lattice thermal conductivity", "of": {"temperature_K": 300}, "method": {"name": "the phonons' Boltzmann equation with three-phonon, four-phonon and isotope scattering but none by electrons, and wave-like tunnelling between branches, on forces from r²SCAN", "program": "The DFT code, phono3py 4.13 and FourPhonon 1.3, with our own scripts for the force constants", "known_error": "In our test of r²SCAN near 300 K on 7 crystals with such strongly damped phonons, it was typically a factor of 1.4 from the measured value, and mostly too low. None of those was a metal or a magnet, or held hydrogen."}, "notes": ["The crystal is taken as perfectly ordered, and any mixing of its elements on one kind of site, as in a solid solution, would usually lower the conductivity, and greatly if their masses differ widely.", "The conductivity is a mean over directions, for the perfect lattice as it is at 0 K, whether or not that survives to this temperature.", "The force constants were fitted to the forces in 70 randomly displaced supercells, without the long-range forces of Born charges, which need a gap.", "In r²SCAN the crystal has no gap, or one of under 0.1 eV. Heat that electrons carry, which is most of a good metal's, is left out, and so is their scattering of phonons. In our test, InAs, InSb and black phosphorus, whose calculated gaps are under 0.1 eV, came within 13% of their measured conductivities. Cu, TiC and θ-TaN came within 15% of the lattice's part in published calculations that have that scattering, but W was 4 times as high. Al was about 2 to 3.5 times as high as published even without it. TiN, HfN, TaC and NbC, which were checked for their high values, were 4 to 9 times as high as published lattice parts.", "The strongest bonds set the cubic forces' share, which says little of a loosely held atom.", "The carriers' medians are weighted by the heat that each mode carries, and that of the free path needn't be the product of the other two. These medians follow whichever modes still carry the heat, so more scattering can raise them.", "Branches are counted from the lowest at each wavevector.", "The phonons' mesh has 315 wavevectors, and a listed mode's share of the heat is that of all its equivalent wavevectors together. The modes nearest Γ also stand for the longer waves that the mesh misses, so their shares, and those of the lowest frequencies, depend on the mesh. The four-phonon rates are sampled at random, so the lifetime and share of a mode that is scattered mostly that way can be far off.", "Tunnelling between branches is in the conductivity, and is left out of the shares of the heat and of the medians.", "An element's sites are numbered in the order in which the structure lists them.", "The heat capacity and the diffusivity too are the vibrations' alone.", "The supercells' electrons are smeared by 0.2 eV, which weakens any anomaly that comes from the Fermi surface.", "Wavevectors q are in the reciprocal axes of the conventional cell.", "The remaining notes are on the crystal's structure and ground state.", "r²SCAN puts Cu's and Ag's filled d levels too high, so such a compound's gap is typically 0.6 to 1.1 eV too narrow, and can close."], "caution": "Some of these results are doubtful; see the notes after them.", "structure": {"origin_choice": 2, "cell": {"a": 7.204, "b": 9.196, "c": 5.579}, "sites": [["Ag", "2a", 0.25, 0.25, 0.0794], ["Ag", "8g", 0.0472, 0.0813, 0.7173], ["B", "2b", 0.25, 0.75, 0.7939], ["S", "4e", 0.25, 0.578, 0.9928], ["S", "4f", 0.5167, 0.25, 0.3828]], "relaxed_in": "r²SCAN", "starting_structure": "a calculated one from the Alexandria database"}, "values": {"conductivity_W_per_m_K": 0.68, "conductivity_by_axis_W_per_m_K": {"a": 0.86, "b": 0.6, "c": 0.59}, "isotopically_pure_conductivity_W_per_m_K": 0.69, "conductivity_in_100_nm_grains_W_per_m_K": 0.64, "conductivity_by_axis_within_one_100_nm_grain_W_per_m_K": {"a": 0.81, "b": 0.56, "c": 0.55}, "frequency_below_which_heat_is_carried_in_100_nm_grains_cm-1": {"50%": 37, "90%": 194}, "percent_of_heat_by_the_lowest_three_branches_in_100_nm_grains": 45, "lattice_thermal_diffusivity_mm2_per_s": 0.34, "isochoric_heat_capacity_MJ_per_m3_K": 2.01, "heat_carriers": {"median_free_path_nm": 3.3, "median_speed_km_per_s": 1.3, "median_lifetime_ps": 2.8, "percent_of_heat_capacity_that_carries_half_the_heat": 1.4}, "frequency_below_which_heat_is_carried_cm-1": {"50%": 34, "90%": 189}, "percent_of_heat_by_frequency_cm-1": {"0 to 25": 36, "25 to 50": 31, "50 to 75": 12, "75 to 100": 5, "100 to 125": 1, "125 to 150": 0, "150 to 175": 2, "175 to 200": 5, "200 to 225": 3, "over 225": 5}, "percent_of_heat_by_branch": {"1": 19, "2": 22, "3": 8, "4": 7, "5": 5, "6": 3, "7 to 60": 37}, "modes_that_carry_the_most_heat": [{"branch": 4, "at": "q = (1/7, 0, 0)", "equivalent_wavevectors": 2, "frequency_cm-1": 25, "speed_km_per_s": 3.3, "lifetime_ps": 10, "percent_of_heat": 3.4}, {"branch": 1, "at": "q = (1/7, 0, 1/9)", "equivalent_wavevectors": 4, "frequency_cm-1": 14, "speed_km_per_s": 1.3, "lifetime_ps": 31, "percent_of_heat": 2.9}, {"branch": 1, "at": "q = (1/7, 1/5, 1/9)", "equivalent_wavevectors": 8, "frequency_cm-1": 17, "speed_km_per_s": 1.5, "lifetime_ps": 12, "percent_of_heat": 2.8}, {"branch": 2, "at": "q = (0, 0, 1/9)", "equivalent_wavevectors": 2, "frequency_cm-1": 13, "speed_km_per_s": 1.9, "lifetime_ps": 24, "percent_of_heat": 2.5}, {"branch": 2, "at": "q = (0, 1/5, 0)", "equivalent_wavevectors": 2, "frequency_cm-1": 13, "speed_km_per_s": 1.8, "lifetime_ps": 20, "percent_of_heat": 2.3}, {"branch": 3, "at": "q = (0, 0, 1/9)", "equivalent_wavevectors": 2, "frequency_cm-1": 25, "speed_km_per_s": 3.7, "lifetime_ps": 5.3, "percent_of_heat": 2.3}, {"branch": 1, "at": "q = (0, 1/5, 0)", "equivalent_wavevectors": 2, "frequency_cm-1": 12, "speed_km_per_s": 1.6, "lifetime_ps": 24, "percent_of_heat": 2.0}, {"branch": 2, "at": "q = (1/7, 0, 0)", "equivalent_wavevectors": 2, "frequency_cm-1": 14, "speed_km_per_s": 2.0, "lifetime_ps": 15, "percent_of_heat": 2.0}], "heat_capacity_weighted_anharmonic_linewidth_percent_of_frequency": 7.6, "cubic_forces_at_classical_thermal_displacements_percent_of_harmonic": 22, "four_phonon_percent_of_heat_carrying_phonons_scattering": 20, "tunnelling_percent_of_conductivity": 40}, "ground_state": {"method": "r²SCAN", "program": "dft", "energy_above_hull_meV_per_atom": 26, "magnetic_order": "none"}, "notes_on_the_results": {"notes": ["The conductivity would be 17% higher without four-phonon scattering, and unchanged in the relaxation-time approximation.", "Our own correction for the longest sound waves, which phono3py's mesh samples poorly, gives 8% of the conductivity.", "The grains' walls are taken to scatter every phonon. The conductivity in grains includes 0.28 W/(m K) of tunnelling, which was calculated again with the walls' scattering added to the modes' widths. The values by axis within one grain include tunnelling.", "Tunnelling isn't calculated again for the mean values without four-phonon scattering and with one isotope of each element, but is held at 0.28 W/(m K).", "By the fitted force constants, the lowest optical mode at Γ is 23 cm⁻¹, with 81% of its kinetic energy on Ag (43% on Ag2 and 39% on Ag1) and 18% on S (13% on S2); and the lowest mode of the waves that double the cell, at q = (0, 1/2, 0), is 27 cm⁻¹, moving the atoms mostly along a, with 87% of its kinetic energy on Ag (71% on Ag2 and 16% on Ag1) and 12% on S. Under 40 cm⁻¹ the fit can be off by tens of cm⁻¹, and can hide a weak instability. A mode can be low because its atoms are heavy, so these shares needn't show which atom is held most loosely.", "At 300 K its phonons are strongly damped. Heat then also shifts their frequencies, which is left out, and can change the value by a third or more.", "A separate calculation of its harmonic spectrum, by frozen waves, found no imaginary mode at its own wavevectors."]}, "run_times": {"this_property": ["Drawing of randomly displaced supercells: 2 s on 4 vCPUs (AMD EPYC).", "r²SCAN single point, 74 runs: from 14 s (60 atoms, 18 k-points) to 3.7 min (100 atoms, 40 k-points) on 16 vCPUs, summing to 98 min.", "phono3py and FourPhonon, phonon Boltzmann transport with three-phonon scattering and randomly sampled four-phonon processes, after a fit of force constants to given forces (20 atoms, 315 three-phonon q-points): 6.6 min on 16 vCPUs (AMD EPYC).", "Together these used 28 vCPU-hours."]}}